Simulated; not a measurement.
{"formula": "Ca2Pd4Zn5", "space_group": "Fmmm", "property": "Bader charges", "method": {"name": "r²SCAN, with Bader's analysis of the density", "program": "our DFT code", "known_error": "In our tests on over 100 crystals, our DFT code's and VASP's mean charges of an element differed by 0.01 e in the median, and by about 0.3 e at most, in perchlorates, where our DFT code's match a calculation with all the electrons."}, "notes": ["Sites are numbered by element in the order of the structure's list, and are given only where an element's atoms differ by 0.05 e or more.", "A Bader charge is not an oxidation state: in a salt it's usually smaller, and in an alloy it also counts how the atoms share the space.", "Our own script averages the atoms' charges, and gives any maximum of the density on a bond between two like atoms of a non-metal or metalloid to those atoms.", "Electrons between the atoms, as in an electride, count as an atom's unless the density has a maximum there."], "structure": {"cell": {"a": 5.353, "b": 9.268, "c": 16.246}, "sites": [["Ca", "8i", 0, 0, 0.3563], ["Pd", "16m", 0, 0.1642, 0.1259], ["Zn", "4a", 0, 0, 0], ["Zn", "8e", 0.25, 0.25, 0], ["Zn", "8f", 0.25, 0.25, 0.25]], "relaxed_in": "r²SCAN", "starting_structure": "a calculated one from the Alexandria database"}, "values": {"mean_charges_e": {"Ca": 1.43, "Pd": -0.84, "Zn": 0.1}, "charges_of_unlike_sites_e": {"Zn1": 0.14, "Zn2": 0.16, "Zn3": 0.01}, "mean_basin_volumes_Å3": {"Ca": 14.3, "Pd": 22.4, "Zn": 16.6}}, "ground_state": {"method": "r²SCAN", "program": "our DFT code", "energy_above_hull_meV_per_atom": 40, "magnetic_order": "none"}, "run_times": {"this_property": ["Our DFT code, r²SCAN single point with Bader charges (11 atoms, 448 k-points): 46 s on 4 vCPUs (AMD EPYC)."]}}